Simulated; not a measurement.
{"formula": "La2Ag2Ti3O10", "space_group": "I4/mmm", "property": "large polarons", "method": {"name": "r²SCAN, by Fröhlich's model and Feynman's solution of it, from the band masses, the Born charges and the vibrations at Γ", "program": "dft", "known_error": "In our tests on six simple semiconductors and halides, the electrons' coupling lay within 20% of the value that follows from measurements in five (listed by Devreese, arXiv:cond-mat/0004497) and was half of it in CuCl (whose measured phonon we took from memory), and holes, edges of d or f bands and compounds of Pb, Bi or Po weren't tested."}, "notes": ["Masses are in electron masses, at the polar phonons' energy from each band edge, and α is the Fröhlich coupling. The model leaves out short-range forces, which can trap a carrier whatever its α.", "Here k is in the reciprocal vectors of the cell that is given.", "The remaining notes are on the crystal's structure and ground state.", "r²SCAN puts Cu's and Ag's filled d levels too high, so such a compound's gap is typically 0.8 to 1.5 eV too narrow, and can close."], "caution": "Some of these results are doubtful; see the notes after them.", "structure": {"cell": {"a": 3.837, "c": 28.823}, "sites": [["Ag", "4e", 0, 0, 0.2869], ["La", "4e", 0, 0, 0.4253], ["Ti", "2a", 0, 0, 0], ["Ti", "4e", 0, 0, 0.1474], ["O", "4c", 0, 0.5, 0], ["O", "4e", 0, 0, 0.067], ["O", "4e", 0, 0, 0.2081], ["O", "8g", 0, 0.5, 0.1322]], "relaxed_in": "r²SCAN", "starting_structure": "a measured one from the Crystallography Open Database"}, "values": {"electron_frohlich_coupling": null, "electron_polaron_binding_meV": null, "electron_polaron_mass_m_e": null, "hole_frohlich_coupling": null, "hole_polaron_binding_meV": null, "hole_polaron_mass_m_e": null, "mean_longitudinal_polar_phonon_meV": null}, "ground_state": {"method": "r²SCAN", "program": "dft", "energy_above_hull_meV_per_atom": 38, "magnetic_order": "none"}, "notes_on_the_results": {"notes": ["A polar vibration is so soft that the coupling depends on small errors in the forces. The lowest polar one lies at 12 cm⁻¹, and its kinetic energy is 72% Ag, 12% La and 10% O. Adding (2.5 meV)² to the square of each vibration's energy changes the coupling by more than our limit of 8%.", "ε∞ is 5.57 and ε₀ is too large to be sure of, and 1/ε∞ − 1/ε₀, as a mean over directions, is 0.172. The longitudinal polar modes that screen most lie between 16 and 92 meV. One mean stands for them only roughly. Of all this, only ε∞ counts as a value.", "Electrons, at Γ: the conductivity mass is 0.70, and α uses ⟨√m⟩² = 0.92. Summed over the polar modes, α is 2.89, and with a mean phonon of 52 meV the length √(ħ/2mω) is 8.9 Å. The polaron is bound by 157 meV, and its mass is 2.0. With the band's anisotropy, the coupling is taken to add to the polaron's mass as α = 4.31 would in a round band. By direction and band, the masses run from about 0.43 to 13 or more, so one mass stands for them only roughly. None of these numbers for the electrons counts as a value, since they rest on that soft vibration.", "Holes, at the zone-boundary point k = (0.5, 0, 0.5): the conductivity mass is 1.0, and α uses ⟨√m⟩² = 5.6, over 2 bands. Summed over the polar modes, α is 7.12, and with a mean phonon of 53 meV the length √(ħ/2mω) is 3.6 Å. The polaron is bound by 437 meV, and its mass is 7.4. With the band's anisotropy, the coupling is taken to add to the polaron's mass as α = 6.07 would in a round band. The bands' mixing, which is left out, would make the polaron heavier. By direction and band, the masses run from about 0.98 to 39 or more, so one mass stands for them only roughly. The polaron's binding and mass are unsure, since so strongly coupled a carrier may well trap itself and hop, which a large polaron's model doesn't describe. None of these numbers for the holes counts as a value, since they rest on that soft vibration, and since in some directions their band turns back short of the energy at which its mass is fitted, which can make the conductivity mass several times too light, and since in r²SCAN another valley at a point near k = (0.39, 0.08, 0), or a flat stretch of the band, lies within 0.05 eV of their edge, and the model leaves that out.", "The lowest vibration at Γ, at 12 cm⁻¹, is too near zero to tell whether the crystal would distort."]}, "run_times": {"this_property": ["r²SCAN DFPT Γ-point phonons, permittivity and Born charges with their ground state (17 atoms, 81 k-points, further k-points of its own for the field's response): 53 s on 16 vCPUs (AMD EPYC).", "r²SCAN DFPT Γ-point phonons with their ground state (17 atoms, 256 k-points): 92 s on 16 vCPUs (AMD EPYC).", "r²SCAN single point with band energies, 3 runs (17 atoms, 49 k-points): from 17 s (bands at 30 k-points) to 18 s (bands at 49 k-points) on 4 vCPUs (AMD EPYC), summing to 52 s.", "r²SCAN single point with band energies (17 atoms, 49 k-points, bands at 105 k-points): 13 s on 16 vCPUs (AMD EPYC).", "Together these used 46 vCPU-minutes."]}}